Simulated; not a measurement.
{"step": "Rh(cod)* + O* → Rh(cyclo[CH2CH2CHCHCH2CHCHCH])* + OH*", "abbreviations": {"cod": "1,5-cyclooctadiene, C8H12"}, "face": "Rh(100)", "about": "Part of a network of reactions for the thermal atomic layer deposition of Rh on itself. The slab was cut from the crystal at rev-vdW-DF2's lattice (a = 3.811 Å), and is 7.6 Å thick, with its lowest 60% of atoms held. In rev-vdW-DF2 its surface energy is 14% above that of the lowest face that was tried, (111). In rev-vdW-DF2's tests of this slab with Cl, CO and an adatom, a finer k-mesh than the energies' moved an energy of adsorption by up to 0.01 eV (0.6%), a wider cell (where the site was the same) by 0.007 eV (0.4%), and more held layers by 0.02 eV (1.1%), where the percentages are of those energies' mean size.", "method": "Plane-wave PAW DFT in our DFT code. rev-vdW-DF2 made the structures and vibrations, from starts that learned potentials proposed, and r²SCAN+rVV10, optB88-vdW and RPBE are single points on those structures. optB88-vdW is close kin to rev-vdW-DF2, so their agreement shows little, and RPBE has no dispersion, so it binds large fragments too weakly. A star marks what is adsorbed. Each fragment is alone in its cell on a clean face, where a film that grows is crowded and rough. Energies are electronic, with no zero-point energy unless they say so. The slab is Rh125, with its lowest 75 atoms held, in a cell of 1.82 nm² by 25 Å, with a dipole correction. Its k-mesh is 2×2 shifted for structures and 3×3 shifted for energies, which are extrapolated from a Gaussian smearing of 0.2 eV. Each energy had a search for lower electronic states. rev-vdW-DF2's also tested for a magnet, and the other methods have spin only where it found one. Wavenumbers are with the slab held still, so by the reduced mass the stretch of a bond to one of its atoms is too low, by up to about half where that atom is much the lighter. Reactants and products are each at their lowest found, and apart, from runs that aren't among those timed here. Atoms count as bonded within 1.22 times the sum of their covalent radii plus 0.1 Å, and hollows of different stacking aren't told apart.", "search": "The learned potential PET-MAD began 18 scans and 40 guesses with the bonds half made, and refined the lowest, which it also tried at 24 other places. Another learned potential climbed from 32 copies of the lowest tops. DFT tried 4 of the lowest paths, and a lower one may exist. Moves between sites and conformers are taken to be faster than the step. One calculator jumped between all these structures, which is the likely cause of any warning on its trajectory's energy.", "known_errors": ["Against 15 barriers of small molecules on Ru, Rh, Ir and NiAl, derived from measurements (three are those of functionals that match molecular beams, one of them RPBE), the mean absolute error was 0.41 eV (46% of the mean size) in rev-vdW-DF2, 0.50 (55%) in r²SCAN+rVV10, 0.35 (39%) in optB88-vdW and 0.16 (18%) in RPBE. On average rev-vdW-DF2 put the 7 from the gas 0.56 eV (77%) too low, the 5 splittings on the surface 0.29 eV (31%) too low and the 3 recombinations 0.28 eV (22%) too high. In rev-vdW-DF2, 29 differences between them of over 0.2 eV (0.87 on average) were 58% off, and 86% had the right sign. So rev-vdW-DF2 missed our pass mark (0.2 eV and 25%, with differences under 50% off and 85% right in sign). RPBE met it. Trends between faces are barely tested. No measured case had a halogen, a precursor or a large ligand, or was on Mo or a silicide.", "In all 26 whole reactions that were checked against tabulated enthalpies (of metal halides, carbonyls and RuO₄), all four methods put the way from the gaseous precursor to the film too far uphill, by a mean 1.6 to 1.9 eV a molecule (47% to 57% of the mean size). Their spread doesn't show this error, and how it's shared among the steps is unknown.", "A random 162 steps were searched again on PET-MAD alone, about three times as hard and from another seed. In rev-vdW-DF2 its top was over 0.1 eV lower (about 14% of a typical barrier) in 24, and that much higher in 11. Only 10 of the lower ones were converged saddles that lead to the products, and those were at most 0.5 eV lower.", "As a test of the program alone, VASP made r²SCAN+rVV10 single points on the same structures for 1099 steps of smaller fragments without spin. Its barriers differed from our DFT code's by a mean 0.004 eV (0.6% of their mean size), and by at most 0.03."], "outcome": "The top is a saddle that was converged on DFT's forces, with a negative curvature along its mode. DFT relaxations from its two sides gave the structures before and after it. Those could stop at 0.05 eV/Å, so either may be a shelf and no true minimum.", "top_above_the_reactants_eV": {"rev-vdW-DF2": 1.09, "r²SCAN+rVV10": 1.18, "optB88-vdW": 1.11, "RPBE": 1.21, "range": "0.12 eV, 10% of their mean size (0.09 eV without RPBE)"}, "reaction_energy_eV": {"rev-vdW-DF2": 0.03, "r²SCAN+rVV10": -0.12, "optB88-vdW": 0.16, "RPBE": 0.5, "range": "0.62 eV, 306% of their mean size (0.28 eV without RPBE)", "signs": "differ"}, "rates": {"about": "By transition-state theory, at kT/h over the highest in free energy of the top and the two sides, with no tunnelling, diffusion or count of equivalent paths. Where two fragments meet, a constant is per site, and is to be multiplied by both coverages. The adsorbate's atoms vibrate harmonically on a rigid slab, with imaginary modes and those under 50 cm⁻¹ raised to that, which understates the entropy of what is loosely bound.", "°C": [200, 300, 400], "forward": {"rev-vdW-DF2_zero_point_change_to_the_top_eV": -0.16, "rev-vdW-DF2_prefactor_over_the_top_at_300_°C_per_s": "2.9e+12", "log10_rate_constant_per_s": {"rev-vdW-DF2": [2.6, 4.3, 5.6], "r²SCAN+rVV10": [1.5, 3.5, 4.8], "optB88-vdW": [2.3, 4.1, 5.4], "RPBE": [1.2, 3.2, 4.6], "range": [1.4, 1.1, 1.0], "range_without_RPBE": [1.1, 0.8, 0.8]}}, "backward": {"rev-vdW-DF2_zero_point_change_to_the_top_eV": -0.08, "rev-vdW-DF2_prefactor_over_the_top_at_300_°C_per_s": "1.5e+13", "log10_rate_constant_per_s": {"rev-vdW-DF2": [2.7, 4.6, 5.9], "r²SCAN+rVV10": [0.1, 2.4, 4.0], "optB88-vdW": [3.9, 5.5, 6.7], "RPBE": [6.4, 7.6, 8.5], "range": [6.3, 5.2, 4.5], "range_without_RPBE": [3.8, 3.1, 2.7]}}}, "in_rev-vdW-DF2": {"apart": {"Rh(cod)*": "Rh to 4 Rh", "O*": "O to 4 Rh", "Rh(cyclo[CH2CH2CHCHCH2CHCHCH])*": "Rh to 4 Rh; C to 1 Rh; C to 2 Rh", "OH*": "O to 2 Rh"}, "along_the_path": {"before": {"eV_against_the_top_on_the_structures_mesh": -0.99, "parting_C6–H7_Å": 1.1, "forming_H7–O22_Å": 3.21, "bonded": "Rh to 4 Rh; O to 2 Rh"}, "top": {"eV_against_the_top_on_the_structures_mesh": 0.0, "parting_C6–H7_Å": 1.42, "forming_H7–O22_Å": 1.19, "bonded": "Rh to 4 Rh; O to 2 Rh"}, "after": {"eV_against_the_top_on_the_structures_mesh": -1.0, "parting_C6–H7_Å": 2.63, "forming_H7–O22_Å": 0.98, "bonded": "Rh to 4 Rh; O to 2 Rh"}}, "at_the_top": {"bonds_to_the_slab_Å": {"Rh1–Rh(s)": [2.54, 2.61, 2.61, 2.66], "O22–Rh(s)": [1.99, 2.0]}, "own_bonds_Å": {"Rh1–C2": 2.13, "Rh1–C4": 2.4, "C2–C4": 1.43, "C4–C6": 1.43, "C6–C9": 1.52, "Rh1–C12": 2.26, "C9–C12": 1.52, "Rh1–C14": 2.21, "C12–C14": 1.4, "C14–C16": 1.51, "C2–C19": 1.53, "C16–C19": 1.54, "H7–O22": 1.19}, "bader_charge_e": -0.33, "bader_charges_e": {"Rh1": 0.18, "C2": -0.09, "C4": -0.08, "C6": -0.12, "C9": 0.05, "C12": -0.09, "C14": -0.08, "C16": 0.05, "C19": 0.06, "O22": -0.87}, "work_function_eV": {"clean": 5.37, "with_it": 4.6}, "d_band_centre_of_the_bonded_atoms_when_clean_eV": -1.69, "largest_move_of_a_slab_atom_Å": 0.12, "wavenumbers_cm-1": "1377i 50 61 69 94 98 120 173 174 200 244 256 286 334 347 361 382 433 495 527 567 665 688 738 757 807 826 837 868 884 922 951 972 989 1006 1037 1078 1136 1144 1164 1183 1189 1217 1220 1273 1286 1318 1330 1355 1372 1414 1421 1446 1454 1485 2904 2908 2946 2952 2957 2961 2970 2980 2991 3005 3007", "structure_Å": "Rh1 0.00 0.00 1.78; C2 1.39 -0.09 3.40; H3 2.28 0.45 3.04; C4 1.37 -1.48 3.08; H5 2.26 -1.87 2.56; C6 0.41 -2.44 3.50; H7 0.16 -3.22 2.33; H8 0.82 -3.37 3.94; C9 -0.94 -1.99 4.01; H10 -0.90 -1.70 5.08; H11 -1.64 -2.84 3.97; C12 -1.54 -0.86 3.19; H13 -2.39 -1.15 2.56; C14 -1.39 0.52 3.41; H15 -2.14 1.17 2.95; C16 -0.55 1.17 4.48; H17 -1.12 1.22 5.43; H18 -0.37 2.21 4.17; C19 0.79 0.45 4.70; H20 0.68 -0.37 5.42; H21 1.51 1.16 5.14; O22 0.07 -4.05 1.50; Rh(s) -1.30 1.33 0.04; Rh(s) -1.31 -1.41 0.01; Rh(s) 1.42 1.32 0.03; Rh(s) 1.44 -1.39 0.02; Rh(s) -1.35 -4.09 0.10; Rh(s) 1.47 -4.09 0.08"}}, "notes": ["Whatever has over nine atoms other than H is in a wider cell than the rest. Each energy is taken against its own cell's clean slab."], "run_times": ["a search for a fragment's poses with the learned potential PET-MAD (146 atoms): 1,328 s on 16 vCPUs (Intel Xeon).", "a search for a step's saddles with the learned potential PET-MAD (147 atoms): 3,738 s on 16 vCPUs (AMD EPYC).", "rev-vdW-DF2 search for a saddle and its ends in our DFT code, with the learned potential PET-MAD choosing the steps, 2 runs (147 atoms): 4,290 to 6,806 s each on 16 vCPUs (Intel Xeon).", "rev-vdW-DF2 relaxation of a slab in our DFT code (125 atoms): 209 s on 16 vCPUs (Intel Xeon).", "a run of our DFT code that needed more memory, 2 runs (125 to 147 atoms): 258 to 912 s each on 16 vCPUs (AMD EPYC, Intel Xeon).", "rev-vdW-DF2 single point on a slab in our DFT code, with a search for lower electronic states, 2 runs (125 to 147 atoms): 412 to 1,073 s each on 32 vCPUs (AMD EPYC, Intel Xeon).", "r²SCAN+rVV10 single point on a slab in our DFT code, with a search for lower electronic states, 2 runs (125 to 147 atoms): 561 to 877 s each on 16 vCPUs (Intel Xeon).", "optB88-vdW single point on a slab in our DFT code, with a search for lower electronic states, 2 runs (125 to 147 atoms): 151 to 225 s each on 16 vCPUs (AMD EPYC).", "RPBE single point on a slab in our DFT code, with a search for lower electronic states, 2 runs (125 to 147 atoms): 285 to 392 s each on 16 vCPUs (Intel Xeon).", "rev-vdW-DF2 single point on a slab in our DFT code, with a search for lower electronic states (125 atoms): 210 s on 16 vCPUs (Intel Xeon).", "searches for saddles and their ends with a learned potential, and not DFT (147 atoms): 21 s on one shared H100.", "rev-vdW-DF2 force constants of an adsorbate by finite differences in our DFT code, 4 runs (147 atoms): 1,417 to 1,804 s each on 16 vCPUs (AMD EPYC)."]}